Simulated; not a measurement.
{"formula": "Li2Ti6O13", "space_group": "C2/m", "property": "point defect", "of": {"defect": "interstitial Li"}, "method": {"name": "DD-RSH-CAM supercell at one k-point, with the atoms held where r²SCAN left them after a search in PBEsol, and corrected for its size", "program": "VASP 6.6.1, with our DFT code for the band gap and the permittivities, and pydefect 0.10.1 for the correction"}, "notes": ["Charges from +1 to −1 were calculated, in a supercell of 63 atoms whose images lie 9.5 Å apart. There, at one mean-value k-point, away from Γ, VASP relaxed six defect structures with PBEsol, and then, with r²SCAN, the best at each charge that the defect held. A relaxation stops, often at its first step in the second functional, once it is predicted to gain under 4 meV more in the first or 8 meV in the second, and that gain is counted. One that runs out of steps may have up to 50 meV left. The size correction (after Kumagai and Oba) uses a static permittivity of 15 to 43 by axis.", "Only its likeliest places were calculated, so a lower one may have been missed. Only the nearest neighbours are listed, so longer bonds may be left out.", "The remaining notes are on the crystal's structure and ground state.", "In a wide-gap oxide of Ti, V, Nb, Ta, Mo or W, the gap in r²SCAN is typically 0 to 15% below the measured edge of absorption, by our tests."], "caution": "Some of these results are doubtful; see the notes after them.", "structure": {"cell": {"a": 15.377, "b": 3.743, "c": 9.163, "beta": 99.5}, "sites": [["Li", "4i", 0.049, 0, 0.7527], ["Ti", "4i", 0.115, 0, 0.0939], ["Ti", "4i", 0.167, 0, 0.4354], ["Ti", "4i", 0.2295, 0, 0.7711], ["O", "2a", 0, 0, 0], ["O", "4i", 0.0736, 0, 0.2879], ["O", "4i", 0.1292, 0, 0.6129], ["O", "4i", 0.1584, 0, 0.9049], ["O", "4i", 0.2389, 0, 0.2432], ["O", "4i", 0.2958, 0, 0.5725], ["O", "4i", 0.3531, 0, 0.8878]], "relaxed_in": "r²SCAN", "starting_structure": "a measured one from the Crystallography Open Database"}, "values": {"host_band_gap_eV": 6.12, "stable_charges": null, "transition_levels": [{"charges": "+1/0", "above_valence_band_eV": null, "below_conduction_band_eV": null}]}, "ground_state": {"method": "r²SCAN", "program": "our DFT code", "energy_above_hull_meV_per_atom": 27, "magnetic_order": "none"}, "notes_on_the_results": {"notes": ["VASP then ran DD-RSH-CAM on two of the defect's structures and on the perfect cell, with the atoms held. Those are the states that were stable in r²SCAN or might become so, and the hybrid hasn't tested any other charge. The valence-band top is the perfect cell's highest level, moved by r²SCAN's step from its k-point to the true top, and the gap of 6.1 eV is DD-RSH-CAM's by our DFT code. DD-RSH-CAM's share of exact exchange falls from 100% at short range to 22% at long range, which is the inverse of the crystal's electronic permittivity, and is half way between at 0.4 Å. Where a band edge is made of d levels whose shell isn't full, DD-RSH-CAM's gap can be far too wide: by 1 to 3 eV in the monoxides from MnO to NiO (Liu et al., 2020, J. Phys.: Condens. Matter 32, 015502). In our tests it is 0.7 eV too wide in TiO₂, whose shell is empty, and in LiCoO₂, whose cobalt has no moment, it is 6.5 eV where HSE06 gives 4.2.", "The study in r²SCAN has these doubts. An electron traps itself beside it by 0.51 eV, and in the perfect crystal by 0.43 eV, so the defect hardly binds it, and the energy and levels at a charge of 0 aren't counted. The hybrid ran only on its structures, so a level beside a charge of 0 isn't settled here either.", "As the Fermi level rises through the gap, the defect's charge seems to go from +1 to 0. (+1/0) isn't settled, and came out 4.74 eV above the valence-band top and 1.38 eV below the conduction-band bottom. No negative state was found to be stable in the gap (but no starting structure put a second electron into the first one's distortion).", "Counting from the valence-band top, the study from r²SCAN's energies, in HSE06's gap of 4.6 eV, has (+1/0) at 4.12 eV. That puts (+1/0) 0.51 eV below HSE06's conduction-band bottom. That study's energy at a charge of 0 isn't plain r²SCAN's, whose self-interaction tends to spread a carrier. The trapped electron's energy is taken from its orbital, as calculated in the same structure without that carrier. Not all of that study's levels are settled.", "At a charge of +1, it has 4 O at 1.85 to 2.08 Å. At a charge of 0, with one unpaired electron and 84% of the atoms' spin on one Ti, it has 4 O at 1.85 to 2.08 Å.", "At a charge of 0, DD-RSH-CAM leaves a force of 3.1 eV/Å, net of any in the perfect cell, on an atom, so that state might gain up to some tenths of an eV by relaxing. With self-interaction taken out, the study in r²SCAN traps an electron 0.51 eV from the conduction-band bottom, at a charge of 0. Methods can differ by half an eV or more on such a carrier, even on one structure."], "on_the_method": {"known_error": "This sort of defect wasn't checked systematically, but donors' levels deeper than 0.1 eV were 0.4 eV from measured ones on average, and anion vacancies' 0.2 eV."}}, "run_times": {"this_property": ["Our DFT code, r²SCAN DFPT permittivity and Born charges with their ground state (21 atoms, 36 k-points, further k-points of its own for the field's response): 22 s on 16 vCPUs (AMD EPYC).", "Our DFT code, RPA@r²SCAN dielectric matrix at one q-point with its ground state (21 atoms, 3 k-points, 1,085 empty bands, 150 eV screening cutoff): 23 s on 16 vCPUs (Intel Xeon).", "Our DFT code, DD-RSH-CAM single point (21 atoms, 25 k-points): 71 s on 16 vCPUs (Intel Xeon).", "Our DFT code, DD-RSH-CAM's screened stand-in single point with band energies (21 atoms, 25 k-points, bands at 5 k-points): 3.1 min on 16 vCPUs (Intel Xeon).", "Our DFT code, r²SCAN single point (21 atoms, 36 k-points): 12 s on 4 vCPUs (Intel Xeon).", "Our DFT code, HSE06 single point with band energies (21 atoms, 25 k-points, bands at 5 k-points): 92 s on 16 vCPUs (Intel Xeon).", "Our DFT code, r²SCAN single point with band energies (21 atoms, 80 k-points, bands at 4 k-points): 22 s on 4 vCPUs (Intel Xeon).", "Our DFT code, r²SCAN DFPT Γ-point phonons, permittivity and Born charges with their ground state (21 atoms, 36 k-points, further k-points of its own for the field's response): 48 s on 16 vCPUs (AMD EPYC).", "pydefect, finite-size charge corrections, 14 runs: 2 to 4 s each on 4 vCPUs, summing to 37 s.", "Its runs, timed or not, include those on the perfect crystal, and the semilocal search for the defect's structures."]}}